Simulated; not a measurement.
{"material": "Fm-3m LaSb(100) on Fm-3m ZrN(100)", "family": "joints between two conductors", "design": {"substrate": "ZrN", "film": "LaSb", "fit": 1}, "method": "One abrupt interface between two stoichiometric slabs in vacuum, at 0 K, with the film strained to the substrate. Indices are on the axes of each space group's standard setting. Each crystal was relaxed beforehand in r²SCAN+rVV10 in VASP. The learned potential PET-MAD ranked its faces and endings, and with D3 chose the arrangement, and but for magnetic metals and some other magnets set the film's thinning and inner displacements and each slab's far face, which DFT holds as they are. r²SCAN+rVV10 in our DFT code (PAW, 480 eV, dipole correction) relaxed up to 6 Å on each side of the interface, and the same atoms of each slab alone, for up to three pairs of endings. The values are those of the pair with the highest work of separation less the cost of its two cuts, which is the potential's less what the bare slabs gain in DFT.", "check_against_measurements": {"summary": "The works were compared with published values for 30 pairs. The 6 pairs of solid elements, whose values rest on estimated surface energies, were 0.27 J/m² off (root mean square), but the 24 of a metal on a carbide, nitride or boride, mostly measured as liquid drops and then raised by 28% (the median by which the solid metals' calculated surface energies exceed their liquids' measured surface tensions), were 1.3 J/m² too high on average, and their differences hardly beat predicting none (1.15 against 1.26 J/m²). The work functions of 41 faces, nearly all of elements, were 0.31 eV off, and 0.11 eV too low on average. Works between other compounds, and the distance, are unchecked. About a fifth of the library was added after this comparison: most of its magnets, ordered alloys and semimetals, every crystal of over 24 atoms, and those with Pr, Nd or a noble gas.", "properties": {"work of separation": {"bar": "missed, with an error in a change of 1.18 J/m², against a bar of 0.45 and 1.44 for predicting no change", "least_change_taken_as_resolved": "1.45 J/m²"}, "contact potential": {"bar": "missed, with an error in a change of 0.41 eV, against a bar of 0.30 and 0.82 for predicting no change", "least_change_taken_as_resolved": "0.45 eV"}}}, "warnings": ["Nothing tests how far the two crystals would react in time, or whether this interface could be grown. Other faces, endings or oxygen contents can give very different values."], "caution": "Some of these results are doubtful; see the notes after them.", "substrate": {"formula": "ZrN", "space_group": "Fm-3m", "lattice_lengths_A": [4.58, 4.58, 4.58], "face": "(100)", "cells_in_the_ending": 1, "outer_planes_before_relaxing": "ZrN, ZrN at 2.3 Å", "on_the_relaxed_bare_face": "each element's outermost atom lies at a depth of 0.0 Å for N and 0.2 Å for Zr", "bare_work_function_eV": 2.17}, "film": {"formula": "LaSb", "space_group": "Fm-3m", "lattice_lengths_A": [6.539, 6.539, 6.539], "face": "(100)", "cells_in_the_ending": 1, "outer_planes_before_relaxing": "LaSb, LaSb at 3.3 Å", "on_the_relaxed_bare_face": "each element's outermost atom lies at a depth of 0.0 Å for Sb and 0.1 Å for La", "note": "The lattice lengths are the unstrained crystal's, and the bare levels the strained film's.", "bare_work_function_eV": 3.86}, "fit": "1 cell of LaSb(100) on 2 of ZrN(100), with [01-1] along [001], in 21.0 Å² and 32 atoms; the film is strained by −0.9% and −0.9% in the plane and +0.4% along its normal", "values": {"work_of_separation_J_per_m2": 1.37, "shortest_distance_across_A": 2.84, "contact_potential_eV": 1.69}, "standard_errors": {"contact_potential_eV": 0.06}, "definitions": {"work_of_separation_J_per_m2": "The energy to part the interface into two relaxed slabs, with the film still strained.", "shortest_distance_across_A": "The shortest distance between an atom of the substrate and one of the film.", "contact_potential_eV": "The film's work function less the substrate's, on the bare faces that join.", "standard_errors": "Rough allowances for tied endings, a field in a slab, charge in r²SCAN's bands or a semimetal's gap on the k-mesh. They aren't statistical, and leave out the method's own error."}, "search": ["the learned potential PET-MAD, with D3's dispersion, relaxed 32 placings, and has a work of separation of 1.27 J/m² for this one", "ZrN ends, before relaxing and in one cell of its face, in ZrN, ZrN at 2.3 Å", "LaSb ends, before relaxing and in one cell of its face, in LaSb, LaSb at 3.3 Å"], "other_endings": [], "bonding": "shortest distance across 2.84 Å (La–N, the film's atom first); contacts within 1.17 times their covalent radii and 0.7 Å of both atoms' shortest: La–N 4.8 per nm² at 2.84 Å, Sb–Zr 19.1 per nm² at 3.50 Å", "structure": {"cell_A": [[3.239, 3.239, 0.0], [-3.239, 3.239, 0.0], [0.0, 0.0, 38.4]], "symbols": "Zr N Zr N Zr N Zr N Zr N Zr N Zr N Zr N Zr N Zr N Zr N Zr N La Sb La Sb La Sb La Sb", "substrate_atoms": 24, "positions_from_the_learned_potential_A": [[-1.62, 4.86, 7.29], [0.0, 3.24, 7.09], [-0.0, 6.48, 9.48], [-1.62, 4.86, 9.44], [1.62, 1.62, 11.75], [-0.0, 3.24, 11.75], [0.0, 0.0, 14.04], [1.62, 1.62, 14.04], [1.62, 1.62, 16.29], [-3.24, 3.24, 16.41], [-0.0, 6.48, 18.66], [-1.61, 4.86, 18.41], [-1.62, 1.62, 7.29], [-3.23, 3.24, 7.09], [-0.0, 3.24, 9.48], [-1.62, 1.62, 9.44], [1.62, 4.86, 11.75], [3.24, 3.24, 11.75], [0.0, 3.24, 14.04], [1.62, 4.86, 14.04], [1.62, 4.86, 16.37], [0.0, 3.24, 16.41], [0.0, 3.24, 18.66], [1.62, 4.86, 18.78], [1.59, 1.6, 31.14], [1.59, 4.84, 31.31], [1.59, 4.83, 28.01], [1.59, 1.6, 27.98], [1.6, 1.61, 24.75], [1.59, 4.84, 24.75], [1.62, 4.86, 21.57], [1.61, 1.62, 21.28]], "relaxed_positions_A": [[-1.62, 4.86, 7.29], [0.0, 3.24, 7.09], [-0.0, 6.48, 9.48], [-1.62, 4.86, 9.44], [1.62, 1.62, 11.75], [0.0, 3.24, 11.75], [0.0, 0.0, 14.04], [1.62, 1.62, 14.04], [1.62, 1.62, 16.28], [-3.24, 3.24, 16.43], [-0.0, 6.48, 18.68], [-1.62, 4.86, 18.42], [-1.62, 1.62, 7.29], [-3.23, 3.24, 7.09], [-0.0, 3.24, 9.48], [-1.62, 1.62, 9.44], [1.62, 4.86, 11.75], [3.24, 3.24, 11.75], [0.0, 3.24, 14.04], [1.62, 4.86, 14.04], [1.62, 4.86, 16.37], [-0.0, 3.24, 16.43], [-0.0, 3.24, 18.68], [1.62, 4.86, 18.73], [1.61, 1.62, 31.18], [1.61, 4.85, 31.35], [1.61, 4.85, 28.05], [1.6, 1.61, 28.02], [1.61, 1.61, 24.78], [1.61, 4.85, 24.79], [1.61, 4.85, 21.57], [1.61, 1.62, 21.32]], "largest_force_eV_per_A": 0.017}, "notes_on_the_results": {"warnings": ["LaSb has few states at its Fermi level, which its faces, strain or doping can therefore move, and it's calculated without spin–orbit coupling. On this k-mesh its slab shows a gap of 0.11 eV, within which that level is unsure, and the standard errors allow half of it."]}, "run_times": ["structure search with the learned potential PET-MAD and D3 (32 atoms): 72 s on 16 vCPUs (AMD EPYC).", "r²SCAN+rVV10 relaxation of a slab in our DFT code, 3 runs (8 to 32 atoms): 26 to 51 s each on 16 vCPUs (AMD EPYC).", "r²SCAN+rVV10 single point of a slab in our DFT code, 3 runs (8 to 32 atoms): 29 to 126 s each on 16 vCPUs (AMD EPYC, Intel Xeon)."]}